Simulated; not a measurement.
{"formula": "ZnSiAsP", "space_group": "I2_12_12_1", "property": "Bader charges", "method": {"name": "r²SCAN, with Bader's analysis of the density", "program": "our DFT code", "known_error": "In our tests on over 100 crystals, our DFT code's and VASP's mean charges of an element differed by 0.01 e in the median, and by about 0.3 e at most, in perchlorates, where our DFT code's match a calculation with all the electrons."}, "notes": ["A Bader charge is not an oxidation state: in a salt it's usually smaller, and in an alloy it also counts how the atoms share the space.", "Our own script averages the atoms' charges, and gives any maximum of the density on a bond between two like atoms of a non-metal or metalloid to those atoms.", "The remaining notes are on the crystal's structure and ground state.", "The gap in r²SCAN is typically 20 to 30% too narrow, by our tests."], "structure": {"cell": {"a": 5.471, "b": 5.51, "c": 10.693}, "sites": [["Zn", "4c", 0, 0.25, 0.1175], ["Si", "4c", 0, 0.25, 0.6213], ["As", "4a", 0.2601, 0, 0.25], ["P", "4b", 0.25, 0.5197, 0]], "relaxed_in": "r²SCAN", "starting_structure": "a calculated one from the Materials Project"}, "values": {"mean_charges_e": {"Zn": 0.63, "Si": 1.77, "As": -1.04, "P": -1.36}, "mean_basin_volumes_Å3": {"Zn": 14.9, "Si": 10.9, "As": 27.9, "P": 27.0}}, "ground_state": {"method": "r²SCAN", "program": "our DFT code", "energy_above_hull_meV_per_atom": 8, "magnetic_order": "none"}, "run_times": {"this_property": ["Our DFT code, r²SCAN single point with Bader charges (8 atoms, 245 k-points): 9 s on 4 vCPUs (AMD EPYC)."]}}